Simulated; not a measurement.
{"material": "amorphous SiO₂/largely crystalline HfO₂ with an oxide layer of 75% Gd and 25% Ba", "family": "dipole layers between amorphous silica and largely crystalline hafnia", "design": {"dopant": "Ba", "codopant": "Gd", "share": 75}, "added_cations_1e14_per_cm2": {"Ba": 1.81, "Gd": 5.44}, "method": "Learned potentials made this structure. NEP89 quenched the two films, and PET-MAD relaxed them, and then, with every mass set to 25 u, melted the middle of the stack at 5000 K, held it at 3200 K for 4.5 ps, cooled it to 1400 K in 9 ps and then to 100 K, and relaxed it. r²SCAN in VASP at 420 eV (PAW, Γ point, dipole correction) then relaxed it for up to 12 steps, towards 0.12 eV/Å. Atoms tagged 0 stayed where the potentials put them, and those tagged 2 moved as one body. A threshold shift is the vacuum step of a blank, which is the same stack with a layer of HfO₂, less this stack's. The learned potential is poor for open 4f shells, so it melted Y in place of Gd, and only the DFT relaxation tells the two apart. There Gd is trivalent, with its 4f electrons held in the core, so their levels are left out of the gap. Our DFT code has no PAW file of Eu, Gd or Yb with 4f in the core, so VASP calculated these cells. The undoped ones are our DFT code's.", "check_against_measurements": "This method missed its check: for six elements, differences between mean shifts were 0.32 V off, where 0.25 was allowed and predicting no change gives 0.44. That supports a large change's direction, and not its size. The other quantities are unchecked. No measured shift was compared for Ba. Measured with Gd alone, in other stacks: about −0.35 V from a cap of unknown dose, though +0.11 V without the gate's silicon overlayer (Caraveo-Frescas et al., Applied Physics Letters, 2012).", "limits": "There is no silicon channel, gate metal or fixed charge, and the layer was put at the interface by hand. The potentials have no explicit long-range electrostatics. PET-MAD's energies favour large dipoles more than r²SCAN's do, so it probably exaggerates differences between layers. The slab's free faces can set its gap. The melt's height is fixed by an assumed volume for each oxide, which the added thickness mostly repeats.", "note": "This is one small glass. Its step scatters from glass to glass by 0.6 to 1.2 V, depending on the layer, so only the mean of many is a prediction. A state's shares are of its weight inside VASP's PAW spheres, and another division would give other shares.", "zero_of_the_shifts": "The blank only adds HfO₂ to HfO₂, which should shift nothing, yet its vacuum step lies 0.26 ± 0.05 V from that of the stack with no layer, for an unknown cause. So the zero of these shifts is unsure by about that much, and those from the blank were mostly more negative than the measured ones.", "threshold_shift_of_all_cells_V": {"mean": -0.857, "standard_error": 0.074, "cells": 128, "mean_from_the_stack_with_no_layer": -0.592}, "r2SCAN": {"vacuum_step_hafnia_less_silica_eV": -2.226, "slab_gap_eV": 3.109, "highest_filled_state_shares": {"Si": 0.01, "O": 0.97, "Hf": 0.0, "Gd": 0.0, "Ba": 0.01}, "lowest_empty_state_shares": {"Si": 0.0, "O": 0.15, "Hf": 0.85, "Gd": 0.0, "Ba": 0.0}, "threshold_shift_V": 0.394, "largest_force_left_eV_per_angstrom": 0.452, "dopants": {"Ba": {"effective_coordination_number": 4.52, "oxygen_bond_angstrom": 2.626, "share_of_its_oxygens_on_Si": 0.55, "share_of_its_oxygens_on_Hf": 0.45}, "Gd": {"effective_coordination_number": 5.25, "oxygen_bond_angstrom": 2.29, "share_of_its_oxygens_on_Si": 0.54, "share_of_its_oxygens_on_Hf": 0.46}}, "Si_O_Si_bridges": 40, "oxygens_on_one_Si": 16, "O_O_bonds": 0}, "structure_from_the_learned_potentials": {"cell_angstrom": [10.5, 10.5, 30.0], "elements": "Si O O O O Si O Si O O O O O O O O Si O O O O Si Si O Si Si Si Si O O O O O O O O O Si O O O Si Si O O O Si O Si Si Si Si O O Si O O O O O O O Si Si O O Si Si O Si O O Hf O O O Hf O O Hf O Hf Hf Hf O O O Hf Hf Hf O O O O O O O O O O O Hf O Hf Hf O O O Hf Hf O Hf O Hf O O O O O Hf Hf O O O O O Hf O O O O Hf Hf O Hf O O O O O O O Hf Hf O Gd Gd O O Gd O O Gd O O Gd O O Ba Ba O Gd O", "tags": "1111100110011010000000000111011101111111110010011001101101101011000000012121111111212112121212121221222211211111112122222122211122122111222212221111111111111111111", "positions_angstrom": [[2.628, 9.712, 11.15], [4.021, 6.231, 10.879], [7.745, 9.029, 12.654], [2.395, 8.241, 10.562], [4.077, 10.38, 10.709], [8.188, 0.898, 7.083], [1.486, 5.811, 5.434], [0.175, 2.72, 15.223], [8.594, 3.104, 11.163], [5.612, 6.841, 7.43], [10.018, 4.666, 8.693], [5.35, 4.115, 11.595], [1.556, 0.112, 10.367], [2.063, 1.444, 8.054], [9.006, 9.065, 10.464], [3.98, 1.221, 6.105], [5.26, 0.381, 6.676], [0.76, 6.857, 7.749], [5.217, 0.581, 8.276], [10.128, 4.132, 6.187], [8.543, 2.496, 7.409], [6.962, 6.324, 8.229], [1.515, 7.2, 6.343], [6.756, 0.891, 6.271], [4.861, 9.972, 9.384], [2.46, 6.7, 11.048], [9.747, 2.044, 11.046], [9.817, 0.24, 16.831], [9.312, 0.175, 6.108], [3.133, 2.548, 12.318], [6.46, 6.582, 11.921], [1.837, 6.682, 12.517], [3.102, 7.544, 6.557], [1.753, 4.257, 13.686], [1.147, 1.844, 14.166], [9.776, 3.845, 14.515], [6.306, 9.442, 10.0], [6.852, 0.815, 16.834], [0.596, 2.711, 11.734], [10.25, 1.588, 9.533], [6.324, 5.581, 9.55], [4.627, 3.084, 12.707], [1.259, 4.335, 6.147], [4.125, 8.691, 8.691], [1.557, 5.775, 10.028], [7.865, 5.227, 7.363], [2.407, 1.551, 6.423], [6.003, 8.015, 14.059], [7.209, 7.489, 13.092], [0.943, 5.465, 8.57], [9.067, 4.085, 7.442], [7.799, 9.156, 9.392], [4.655, 3.937, 14.092], [0.387, 9.993, 7.973], [9.196, 9.573, 12.015], [0.728, 7.023, 15.153], [1.448, 0.438, 5.728], [10.412, 8.968, 12.867], [2.818, 9.777, 12.741], [7.754, 7.709, 8.662], [6.026, 0.662, 15.476], [8.077, 10.421, 8.428], [5.523, 5.636, 10.977], [1.657, 2.827, 12.916], [0.643, 8.482, 5.79], [5.111, 9.277, 6.351], [0.287, 9.986, 6.35], [4.492, 8.036, 7.235], [2.027, 2.975, 5.69], [0.948, 0.635, 8.974], [1.867, 4.512, 7.65], [1.114, 3.353, 16.374], [8.436, 9.702, 23.028], [5.81, 2.431, 20.146], [4.555, 9.695, 24.514], [5.818, 10.492, 17.886], [9.934, 0.954, 20.394], [8.193, 0.994, 19.344], [0.615, 2.569, 20.135], [2.437, 6.12, 18.762], [7.12, 2.324, 17.316], [4.69, 8.106, 20.45], [0.601, 0.941, 24.125], [2.039, 9.549, 18.854], [7.32, 0.953, 22.745], [8.878, 8.095, 18.884], [6.278, 7.714, 19.232], [5.852, 0.948, 24.138], [7.705, 6.227, 18.953], [3.193, 6.186, 23.034], [5.886, 9.866, 20.544], [1.746, 9.688, 24.552], [8.855, 4.466, 18.866], [4.555, 6.19, 24.516], [0.945, 7.754, 18.535], [1.747, 6.186, 24.552], [0.138, 0.515, 18.242], [7.0, 6.202, 24.566], [1.75, 2.687, 24.552], [0.885, 6.253, 20.704], [4.605, 4.446, 22.55], [0.603, 7.939, 24.129], [4.601, 0.943, 22.553], [0.602, 4.438, 24.128], [4.015, 0.448, 16.654], [3.899, 9.699, 15.084], [4.558, 2.698, 24.507], [3.152, 6.002, 16.903], [7.512, 2.961, 19.194], [10.222, 7.88, 20.46], [8.421, 6.546, 13.603], [4.499, 0.924, 20.451], [3.271, 0.81, 18.834], [10.271, 4.501, 20.359], [9.848, 0.953, 22.541], [3.513, 8.092, 18.826], [9.852, 7.947, 22.545], [4.605, 7.938, 22.556], [9.805, 9.702, 24.499], [5.852, 4.448, 24.14], [8.438, 6.202, 23.034], [6.322, 4.798, 19.409], [7.323, 7.95, 22.748], [7.001, 2.699, 24.56], [6.998, 9.699, 24.557], [0.674, 9.738, 20.424], [4.647, 4.219, 20.416], [8.659, 9.595, 20.928], [2.074, 0.938, 22.737], [9.806, 6.196, 24.507], [8.761, 6.253, 20.806], [8.436, 2.702, 23.029], [3.191, 9.689, 23.035], [3.35, 9.65, 20.881], [7.448, 9.59, 19.285], [8.711, 2.826, 20.921], [9.85, 4.45, 22.544], [2.078, 7.937, 22.744], [7.323, 4.455, 22.75], [2.074, 4.438, 22.739], [3.472, 4.274, 18.876], [9.808, 2.698, 24.501], [5.854, 7.946, 24.143], [3.191, 2.69, 23.03], [5.534, 1.752, 12.83], [1.945, 2.743, 18.318], [3.049, 4.242, 15.495], [3.519, 2.306, 16.532], [3.816, 6.19, 20.683], [9.937, 7.42, 16.785], [8.188, 10.331, 17.093], [7.899, 6.531, 17.042], [1.487, 9.019, 14.377], [3.42, 2.628, 20.967], [10.317, 9.446, 16.026], [0.092, 5.843, 13.508], [9.294, 0.703, 11.939], [9.728, 1.566, 15.924], [7.567, 3.543, 13.316], [5.272, 7.503, 16.391], [2.305, 9.905, 16.944], [5.186, 10.15, 13.418], [0.955, 4.778, 18.678]]}, "structure_after_r2SCAN": {"cell_angstrom": [10.5, 10.5, 30.0], "elements": "Si O O O O Si O Si O O O O O O O O Si O O O O Si Si O Si Si Si Si O O O O O O O O O Si O O O Si Si O O O Si O Si Si Si Si O O Si O O O O O O O Si Si O O Si Si O Si O O Hf O O O Hf O O Hf O Hf Hf Hf O O O Hf Hf Hf O O O O O O O O O O O Hf O Hf Hf O O O Hf Hf O Hf O Hf O O O O O Hf Hf O O O O O Hf O O O O Hf Hf O Hf O O O O O O O Hf Hf O Gd Gd O O Gd O O Gd O O Gd O O Ba Ba O Gd O", "tags": "1111100110011010000000000111011101111111110010011001101101101011000000012121111111212112121212121221222211211111112122222122211122122111222212221111111111111111111", "positions_angstrom": [[2.573, 9.685, 11.103], [4.094, 6.3, 10.928], [7.741, 8.969, 12.572], [2.37, 8.221, 10.49], [4.039, 10.346, 10.699], [8.188, 0.898, 7.083], [1.486, 5.811, 5.434], [-0.0, 2.518, 14.921], [8.387, 2.984, 11.051], [5.612, 6.841, 7.43], [10.018, 4.666, 8.693], [5.288, 4.055, 11.481], [1.512, 0.125, 10.379], [2.063, 1.444, 8.054], [9.015, 9.051, 10.406], [3.98, 1.221, 6.105], [5.26, 0.381, 6.676], [0.76, 6.857, 7.749], [5.217, 0.581, 8.276], [10.128, 4.132, 6.187], [8.543, 2.496, 7.409], [6.962, 6.324, 8.229], [1.515, 7.2, 6.343], [6.756, 0.891, 6.271], [4.861, 9.972, 9.384], [2.509, 6.705, 11.034], [9.626, 2.018, 10.94], [9.518, 0.008, 16.418], [9.312, 0.175, 6.108], [3.03, 2.488, 12.041], [6.607, 6.373, 11.987], [1.912, 6.724, 12.527], [3.102, 7.544, 6.557], [1.705, 4.169, 13.466], [1.044, 1.743, 13.874], [9.671, 3.704, 14.219], [6.3, 9.444, 10.012], [6.553, 0.598, 16.521], [0.445, 2.824, 11.545], [10.192, 1.546, 9.467], [6.342, 5.587, 9.55], [4.518, 2.98, 12.504], [1.259, 4.335, 6.147], [4.125, 8.691, 8.691], [1.585, 5.752, 10.045], [7.865, 5.227, 7.363], [2.407, 1.551, 6.423], [5.926, 7.98, 13.928], [7.196, 7.47, 13.085], [0.943, 5.465, 8.57], [9.067, 4.085, 7.442], [7.786, 9.158, 9.369], [4.538, 3.76, 13.935], [0.387, 9.993, 7.973], [9.192, 9.538, 11.949], [0.56, 6.665, 14.952], [1.448, 0.438, 5.728], [10.399, 8.86, 12.728], [2.747, 9.713, 12.687], [7.754, 7.709, 8.662], [5.699, 0.54, 15.183], [8.077, 10.421, 8.428], [5.561, 5.593, 10.973], [1.569, 2.757, 12.672], [0.643, 8.482, 5.79], [5.111, 9.277, 6.351], [0.287, 9.986, 6.35], [4.492, 8.036, 7.235], [2.027, 2.975, 5.69], [0.948, 0.635, 8.974], [1.867, 4.512, 7.65], [0.88, 3.082, 16.135], [8.072, 9.377, 22.664], [5.39, 2.102, 19.729], [4.191, 9.37, 24.15], [5.561, 10.217, 17.569], [9.557, 0.622, 20.036], [7.826, 0.668, 19.003], [0.197, 2.242, 19.866], [2.026, 5.845, 18.461], [6.821, 2.102, 17.02], [4.283, 7.8, 20.094], [0.237, 0.616, 23.761], [1.573, 9.199, 18.408], [6.956, 0.628, 22.38], [8.453, 7.761, 18.462], [5.889, 7.387, 18.924], [5.488, 0.623, 23.774], [7.319, 5.915, 18.607], [2.829, 5.861, 22.67], [5.496, 9.545, 20.174], [1.382, 9.363, 24.188], [8.488, 4.17, 18.548], [4.191, 5.865, 24.151], [0.542, 7.433, 18.21], [1.383, 5.861, 24.188], [-0.199, 0.257, 17.858], [6.636, 5.877, 24.202], [1.386, 2.362, 24.187], [0.464, 5.961, 20.376], [4.241, 4.121, 22.186], [0.239, 7.614, 23.765], [4.237, 0.618, 22.189], [0.238, 4.114, 23.764], [3.733, 0.135, 16.438], [3.759, 9.31, 14.959], [4.194, 2.373, 24.143], [2.789, 5.786, 16.661], [7.138, 2.67, 18.904], [9.812, 7.563, 20.06], [8.396, 6.702, 13.89], [4.128, 0.584, 20.119], [2.943, 0.378, 18.491], [9.887, 4.197, 20.033], [9.484, 0.628, 22.177], [3.106, 7.824, 18.494], [9.488, 7.622, 22.181], [4.241, 7.613, 22.192], [9.441, 9.377, 24.135], [5.488, 4.123, 23.776], [8.074, 5.877, 22.67], [5.99, 4.492, 19.205], [6.959, 7.625, 22.384], [6.637, 2.374, 24.196], [6.634, 9.374, 24.193], [0.274, 9.426, 20.017], [4.256, 3.897, 20.042], [8.276, 9.246, 20.568], [1.71, 0.613, 22.373], [9.442, 5.871, 24.143], [8.373, 5.961, 20.47], [8.072, 2.378, 22.665], [2.827, 9.364, 22.671], [2.989, 9.34, 20.59], [7.055, 9.265, 18.944], [8.301, 2.501, 20.591], [9.486, 4.125, 22.18], [1.714, 7.612, 22.38], [6.959, 4.13, 22.385], [1.71, 4.113, 22.374], [3.159, 3.985, 18.469], [9.444, 2.373, 24.137], [5.49, 7.621, 23.778], [2.827, 2.365, 22.666], [5.412, 1.641, 12.593], [1.614, 2.39, 18.086], [2.883, 3.979, 15.358], [3.27, 1.973, 16.288], [3.402, 5.872, 20.335], [9.24, 7.165, 16.013], [7.895, 10.129, 16.662], [7.318, 6.105, 16.693], [1.464, 8.678, 14.277], [3.027, 2.3, 20.586], [9.989, 9.2, 15.624], [0.041, 5.659, 13.166], [9.281, 0.678, 11.908], [9.497, 1.349, 15.506], [7.396, 3.174, 13.3], [4.901, 7.164, 16.075], [1.912, 9.655, 16.534], [5.013, 10.014, 13.232], [0.635, 4.416, 18.451]]}, "run_times": ["melt and quench of 2 cells with the learned potential PET-MAD, 64 runs (163 atoms): 2,073 to 5,103 s each on 4 vCPUs (AMD EPYC, Intel Xeon).", "r²SCAN relaxation in VASP, 128 runs (163 atoms): 1,079 to 4,768 s each on 16 vCPUs (AMD EPYC, Intel Xeon).", "HSE06 single point in VASP, 4 runs (163 atoms): 1,829 to 2,457 s each on 16 vCPUs (AMD EPYC, Intel Xeon)."]}